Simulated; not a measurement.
{"fragment": "F2", "formula": "F2", "face": "W(110)", "about": "Part of a network of reactions for the thermal atomic layer deposition of W on itself. The slab was cut from the crystal at rev-vdW-DF2's lattice (a = 3.172 Å), and is 6.7 Å thick, with its lowest 50% of atoms held. In rev-vdW-DF2's tests of this slab with Cl, CO and an adatom, a finer k-mesh than the energies' moved an energy of adsorption by up to 0.04 eV (2.1%), a wider cell (where the site was the same) by 0.010 eV (0.5%), and more held layers by 0.02 eV (0.8%), where the percentages are of those energies' mean size.", "method": "Plane-wave PAW DFT. rev-vdW-DF2 made the structures and vibrations, from starts that learned potentials proposed, and r²SCAN+rVV10, optB88-vdW and RPBE are single points on those structures. optB88-vdW is close kin to rev-vdW-DF2, so their agreement shows little, and RPBE has no dispersion, so it binds large fragments too weakly. A star marks what is adsorbed. Each fragment is alone in its cell on a clean face, where a film that grows is crowded and rough. Energies are electronic, with no zero-point energy unless they say so. The slab is W64, with its lowest 32 atoms held, in a cell of 1.14 nm² by 22.5 Å, with a dipole correction. Its k-mesh is 3×3 for structures and 3×3 for energies, which are extrapolated from a Gaussian smearing of 0.2 eV. Each energy had a search for lower electronic states. rev-vdW-DF2's also tested for a magnet, and the other methods have spin only where it found one. Free molecules and solids were relaxed in rev-vdW-DF2 too, in cells and meshes of their own, and each method has one cutoff for them and the slab. Atoms count as bonded within 1.22 times the sum of their covalent radii plus 0.1 Å, and hollows of different stacking aren't told apart. Wavenumbers are with the slab held still, so by the reduced mass the stretch of a bond to one of its atoms is too low, by up to about half where that atom is much the lighter.", "search": "The learned potential PET-MAD relaxed 40 starts, which were made by docking it at random sites. Another learned potential relaxed 48 more starts. DFT relaxed 2 of the proposed structures.", "known_errors": ["Against 9 binding energies of H, O and small molecules on Ru, Rh and Ir, derived from measurements, the mean absolute error was 0.33 eV (29% of the mean size) in rev-vdW-DF2, 0.49 (43%) in r²SCAN+rVV10, 0.33 (29%) in optB88-vdW and 0.29 (25%) in RPBE. In rev-vdW-DF2, all of them were too strong. RPBE's error is mostly that of NH₃ and two alkanes, which it binds too weakly or not at all. In rev-vdW-DF2, 7 differences between them of over 0.2 eV (0.61 on average) were 25% off, and 100% had the right sign. So rev-vdW-DF2 missed our pass mark (0.2 eV and 25%, with differences under 50% off and 85% right in sign). Trends between faces are barely tested. No measured case had a halogen, a precursor or a large ligand, or was on Mo or a compound.", "A random 75 early fragments were searched again, about three times as hard and from another seed. In rev-vdW-DF2 that found a state over 0.1 eV lower (3% of a mean formation energy) in 6 of them, by at most 0.8 eV. The larger ones among them had had about 50 to 65 starts on PET-MAD, where later ones have 112."], "first_starts_that_became_something_else_on_PET-MAD": {"2 F*": 40}, "outcome": "No minimum was found in which it stays whole. In rev-vdW-DF2 the lowest of its starts relaxed to 2 F*.", "run_times": ["a search for a fragment's poses with the learned potential PET-MAD (66 atoms): 167 s on 16 vCPUs (Intel Xeon).", "relaxations with a learned potential, and not DFT (66 atoms): 6 s on one shared H100.", "rev-vdW-DF2 relaxation of a slab, 3 runs (64 to 66 atoms): 78 to 326 s each on 16 vCPUs (AMD EPYC, Intel Xeon).", "rev-vdW-DF2 single point on a slab, with a search for lower electronic states, 2 runs (64 atoms): 35 to 337 s each on 16 vCPUs (AMD EPYC).", "r²SCAN+rVV10 single point on a slab, with a search for lower electronic states (64 atoms): 196 s on 16 vCPUs (Intel Xeon).", "optB88-vdW single point on a slab, with a search for lower electronic states (64 atoms): 75 s on 16 vCPUs (AMD EPYC).", "RPBE single point on a slab, with a search for lower electronic states (64 atoms): 36 s on 16 vCPUs (AMD EPYC)."]}